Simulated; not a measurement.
{"formula": "Co2Pt3Zn", "space_group": "P4/mmm", "property": "magnetocrystalline anisotropy and orbital moments", "method": {"name": "r²SCAN with spin–orbit coupling, in the projected form, by second variation, summed by tetrahedra", "program": "dft", "known_error": "On 20 ferromagnetic metals in our tests, given their measured structures and orders, it had the measured easy direction for 16 and the anisotropy constant within a factor of two for 10, but another order can reverse its sign. r²SCAN has no unique form for spins that can tilt. On 60 random magnets with small cells, in the DFT code but with smearing, older PAW data and coarser k-meshes, the spin–orbit part in its multicollinear form, which we trust less, differed from the projected form's by a median of 21%, and had the other sign for 6. In the projected form, second variation came within 10% of self-consistent runs for 56 of the 58 of those that had both."}, "notes": ["The anisotropy field is 2K/M, the magnetic hardness is √(K/μ₀M²), and the bound on the energy product is for a coercivity as large as that field.", "With so heavy an element, second variation can be a third off a self-consistent result.", "The anisotropy is for 0 K, and includes the dipolar energy. We haven't tested the orbital moments against measurements.", "An element's sites are numbered as they come in the structure.", "The remaining notes are on the crystal's structure and ground state.", "r²SCAN puts the magnetic metals Cr, Fe and Co too low in energy beside many of their compounds, so one that has been made can seem unstable, most of all where that element is among its competing phases.", "r²SCAN can give a metal moments that are too large, or that the real one lacks, and can choose the wrong order."], "structure": {"cell": {"a": 2.732, "c": 10.969}, "sites": [["Co", "2g", 0, 0, 0.167], ["Pt", "1c", 0.5, 0.5, 0], ["Pt", "2h", 0.5, 0.5, 0.3312], ["Zn", "1b", 0, 0, 0.5]], "relaxed_in": "r²SCAN", "starting_structure": "a calculated one from the Alexandria database"}, "values": {"anisotropy_constant_MJ_per_m3": 2.06, "anisotropy_energy_meV_per_magnetic_atom": 0.53, "easy_axis": "c", "direction_is_clear_of_the_k_point_error": true, "anisotropy_field_T": 7.5, "magnetic_hardness_parameter": 2.32, "bound_on_the_energy_product_kJ_per_m3": 96, "spin_magnetisation_T": 0.7, "orbital_moments_μB": {"spins along c": {"Co": 0.105, "Pt1": 0.09, "Pt2": 0.043}, "spins along a": {"Co": 0.073, "Pt1": 0.089, "Pt2": 0.042}}}, "ground_state": {"method": "r²SCAN", "program": "dft", "energy_above_hull_meV_per_atom": 19, "magnetic_order": "ferromagnetic"}, "notes_on_the_results": {"notes": ["Spin–orbit coupling is added to the collinear state by second variation. In r²SCAN the spin moments within atomic spheres are Co 2.21, Pt1 0.38, Pt2 0.19 μB. The magnetic atoms are taken to be those of Co.", "The easy axis is c. Spins at right angles to it, along a, cost 0.53 meV per magnetic atom more, so K = 2.06 MJ/m³, to within about 0.13 from the k-points and how they are summed.", "In meV per magnetic atom, the energy along a less that along c is made of +0.52 from spin–orbit coupling in second variation with smearing, +0.04 from removing the smearing and −0.04 from the dipolar fields between the atoms (without a sample's shape). Half the change in each element's spin–orbit energy is Co −0.06, Pt +0.50, Zn +0.02. That splits what two elements cause together equally between them, and would add up to the first part if second order were exact.", "Orbital moments are means over a site's atoms, projected on orthogonalised (Löwdin) atomic orbitals, in second variation, and positive where parallel to the atom's spin.", "The dipolar part is summed over the spin density of the run without spin–orbit coupling. It leaves out each atom's field on itself, taking an atom to be all the points that lie nearest to it.", "In its projected form, r²SCAN sees the spin density only along the direction that is being tested, so a tilt of the spins away from that direction has no exchange field.", "The finest k-mesh has 17,496 points. The directions' energies are summed on it by tetrahedra, which have no smearing but converge more slowly with the k-mesh. The density, the spin and orbital moments and the elements' shares have a Gaussian smearing of 0.1 eV. The PAW data and the cutoff, of 627 eV, are the defaults of the DFT code."]}, "run_times": {"this_property": ["r²SCAN single point (6 atoms, 648 k-points, spin-polarised): 24 s on 4 vCPUs (Intel Xeon).", "NumPy and SciPy, dipolar sum over the spin density: 4 s on 4 vCPUs (Intel Xeon).", "r²SCAN single point with force-theorem magnetic anisotropy, continued from the converged state, 2 runs (6 atoms, 648 k-points, spin-polarised): 2.9 min (5,184-point k-mesh for the non-self-consistent bands) and 6.3 min (17,496-point k-mesh for the non-self-consistent bands) on 4 vCPUs (Intel Xeon).", "Together these used 39 vCPU-minutes."]}}